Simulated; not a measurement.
{"formula": "BaAl4Se7", "space_group": "Pc", "property": "relaxed structure and ground state", "method": {"name": "rVV10", "program": "VASP 6.6.1", "in_general": "The crystal is relaxed with density functional theory in VASP, a plane-wave PAW code, using rVV10, a nonlocal van der Waals functional, with spin. DFT starts from a learned potential's guess (PET-MAD or PET-OMat) where that lies near the starting structure, and from the starting structure too where the guess goes far. A few collinear magnetic orders are tried wherever a moment survives, and the relaxation keeps the starting symmetry unless such an order lowers it. All this is at 0 K, for perfectly ordered crystals, without zero-point energy, spin–orbit coupling or a Hubbard U. VASP gives the energies, forces and stresses, and our own optimiser moves the atoms and the cell, with the stress corrected for the finite cutoff."}, "structure": {"cell": {"a": 7.744, "b": 6.609, "c": 14.876, "beta": 121.18}, "sites": [["Ba", "2a", 0, 0.1487, 0], ["Al", "2a", 0.0728, 0.3434, 0.3199], ["Al", "2a", 0.3277, 0.1358, 0.821], ["Al", "2a", 0.5568, 0.335, 0.3048], ["Al", "2a", 0.5663, 0.4903, 0.0454], ["Se", "2a", -0.0007, -0.0038, 0.2702], ["Se", "2a", 0.239, 0.3949, 0.5047], ["Se", "2a", 0.2362, 0.4814, 0.738], ["Se", "2a", 0.4629, 0.0112, 0.2217], ["Se", "2a", 0.5644, 0.1371, 0.0069], ["Se", "2a", 0.7478, 0.4719, 0.7419], ["Se", "2a", 0.7798, 0.347, 0.4918]], "relaxed_in": "rVV10", "starting_structure": "a measured one from the Crystallography Open Database", "before_relaxation": {"space_group": "Pc", "cell": {"a": 7.556, "b": 6.452, "c": 14.574, "beta": 121.23}, "sites": [["Ba", "2a", 0, 0.1407, 0], ["Al", "2a", 0.0733, 0.3463, 0.3164], ["Al", "2a", 0.3305, 0.1349, 0.8208], ["Al", "2a", 0.5577, 0.3379, 0.304], ["Al", "2a", 0.5623, 0.4901, 0.0431], ["Se", "2a", 0.0007, 0.0005, 0.2641], ["Se", "2a", 0.236, 0.3924, 0.5004], ["Se", "2a", 0.2373, 0.4784, 0.7371], ["Se", "2a", 0.472, 0.0114, 0.2268], ["Se", "2a", 0.5533, 0.1367, 0.0043], ["Se", "2a", 0.7458, 0.474, 0.7389], ["Se", "2a", 0.775, 0.353, 0.4914]]}}, "values": {"volume_Å3_per_atom": 27.14, "density_g_per_cm3": 4.07, "formation_energy_eV_per_atom": -1.101, "band_gap_eV": 2.22, "least_direct_gap_eV": 2.27, "magnetic_order": "none"}, "measured": ["Measured at 93 K: a = 7.556 Å, b = 6.452 Å, c = 14.574 Å and β = 121.23° (Mei et al., Dalton Transactions, 2011; COD 7015593). The relaxed volume is 7.2% larger. In the measured cell, the relaxed fractional coordinates put every atom within 0.09 Å of its measured place."], "notes_on_the_results": {"notes": ["Relaxed BaAl₄Se₇: space group Pc, 24 atoms in the primitive cell, 27.14 Å³ per atom, 4.07 g/cm³", "Neighbours: Ba has 12 Se at 3.43 to 4.32 Å [BaSe₁₂ anticuboctahedron; 1 more Se at 5.15 Å]. Al1, Al2, Al3 and Al4 have 4 Se at 2.38 to 2.52 Å [AlSe₄ tetrahedron, angles 98 to 126°]. Se1, Se2 and Se4 have 2 Al at 2.38 to 2.41 Å (99 to 102° apart) and 2 Ba (1 at 3.51 to 3.55 and 1 at 4.03 to 4.21 Å). Se3 and Se6 have 3 Al at 2.45 to 2.52 Å and 1 Ba at 3.89 to 3.92 Å. Se5 has 2 Al at 2.40 Å (101° apart) and 1 Ba at 3.43 Å. Se7 has 2 Al at 2.40 and 2.43 Å (101° apart) and 2 Ba at 3.67 and 3.72 Å. The shortest Al–Al distance is 3.65 Å.", "Formation energy: −1.101 eV per atom, from bcc Ba (space group Im-3m), fcc Al (space group Fm-3m) and trigonal Se (space group P3_121).", "Magnetism: no moments survive from a start with parallel spins.", "Band gap (rVV10): 2.22 eV, indirect, from the zone-boundary point k = (0, 0.5, 0) to Γ. The least direct gap is 2.27 eV, at Γ. Here k is in the reciprocal axes of the conventional cell."]}, "run_times": {"this_calculation": ["The learned potential PET-MAD, first guess at the structure, which DFT may not use (24 atoms): 9 s on 4 vCPUs (AMD EPYC).", "VASP, rVV10 single point, 2 runs (24 atoms): 60 s (8 k-points, spin-polarised, light settings) and 98 s (36 k-points) on 32 vCPUs (AMD EPYC).", "The learned potential PET-OMat, finite-difference Hessian to precondition DFT's relaxation (24 atoms): 16 s on 4 vCPUs (AMD EPYC).", "VASP, rVV10 relaxation (24 atoms, 8 k-points, 5 steps): 4.2 min on 32 vCPUs (AMD EPYC).", "VASP, rVV10 single point with band energies (24 atoms, 18 k-points, bands at 64 k-points): 4.0 min on 32 vCPUs (AMD EPYC).", "Together these used 5.8 vCPU-hours."]}}